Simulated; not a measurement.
{"formula": "AgBi3O2(PO4)2", "space_group": "P1", "property": "point defect", "of": {"defect": "Pm on Bi's site", "site": ["Bi", "1a", 0.4304, 0.1922, 0.7336]}, "method": {"name": "HSE06 supercell at one k-point, with the atoms held where r²SCAN left them after a search in PBEsol, and corrected for its size, with the 4f electrons of Pm held in the core, as many as Pm³⁺ has", "program": "VASP 6.6.1, with our DFT code for the band gap and the permittivities, and pydefect 0.10.1 for the correction", "known_error": "This sort of defect wasn't checked systematically, but donors' levels deeper than 0.1 eV were 0.3 eV from measured ones on average, and anion vacancies' 0.5 eV; any level at which the 4f shell of Pm gains or loses an electron is missing, and so is any charge that needs one."}, "notes": ["An electron that might trap itself beside it wasn't sought.", "The remaining notes are on the crystal's structure and ground state.", "r²SCAN puts Cu's and Ag's filled d levels too high, so such a compound's gap is typically 0.8 to 1.5 eV too narrow, and can close.", "With spin–orbit coupling a gap in r²SCAN is usually too narrow, so it needn't be nearer the real one than the gap without."], "caution": "Some of these results are doubtful; see the notes after them.", "structure": {"cell": {"a": 5.673, "b": 6.636, "c": 6.885, "alpha": 105.64, "beta": 109.56, "gamma": 99.34}, "sites": [["Ag", "1a", 0, 0, 0], ["Bi", "1a", 0.18, 0.5857, 0.072], ["Bi", "1a", 0.4304, 0.1922, 0.7336], ["Bi", "1a", 0.7499, 0.4104, 0.327], ["P", "1a", 0.3911, 0.6506, 0.6555], ["P", "1a", 0.8098, 0.9665, 0.4295], ["O", "1a", 0.2112, 0.6411, 0.4251], ["O", "1a", 0.2132, 0.5123, 0.7303], ["O", "1a", 0.3527, 0.3189, 0.064], ["O", "1a", 0.5036, 0.8876, 0.8157], ["O", "1a", 0.5965, 0.0818, 0.4408], ["O", "1a", 0.6054, 0.5406, 0.6436], ["O", "1a", 0.6696, 0.7254, 0.2754], ["O", "1a", 0.8249, 0.3502, 0.0138], ["O", "1a", 0.9751, 0.0839, 0.3334], ["O", "1a", 0.9912, 0.9746, 0.6555]], "relaxed_in": "r²SCAN", "starting_structure": "a guess, made by putting other elements into another crystal's structure, and relaxing or resizing it with learned potentials"}, "values": {"stable_charges": null, "transition_levels": null}, "ground_state": {"method": "r²SCAN", "program": "our DFT code", "energy_above_hull_meV_per_atom": 5, "magnetic_order": "none"}, "notes_on_the_results": {"notes": ["Charges from +2 to −2 were calculated, in a supercell of 80 atoms whose images lie 10.8 Å apart. There, at one mean-value k-point, away from Γ, VASP relaxed 20 defect structures with PBEsol, and then, with r²SCAN, the best at each charge that the defect held. A relaxation stops, often at its first step in the second functional, once it is predicted to gain under 4 meV more in the first or 8 meV in the second, and that gain is counted. One that runs out of steps may have up to 50 meV left. The size correction (after Kumagai and Oba) uses a static permittivity of 17 to 32 by axis. Of three sites it is on the one that is lowest at a charge of 0, by 0.08 and 0.89 eV in PBEsol. Its other charges were started only there, and on another site its levels may differ.", "VASP then ran HSE06 on four of the defect's structures and on the perfect cell, with the atoms held. Those are the states that were stable in r²SCAN or might become so, and the hybrid hasn't tested any other charge. The valence-band top is the perfect cell's highest level, moved by r²SCAN's step from its k-point to the true top, and the gap of 3.7 eV is HSE06's by our DFT code. These values leave out spin–orbit coupling, which narrows the ground state's gap by 0.46 eV.", "Its levels in HSE06 aren't settled, since the study in r²SCAN, with self-interaction taken out, traps a hole on it, and the hybrid binds it less than that study does, and by under 0.6 eV if at all, on a structure from that study.", "Counting from the valence-band top, the study from r²SCAN's energies, in the same gap, has (+1/0) at 0.98 eV; (0/−2) at 3.16 eV. That study's energy at a charge of +1 isn't plain r²SCAN's, whose self-interaction tends to spread a carrier. The trapped hole's energy is taken from its orbital, as calculated in the same structure without that carrier. Not all of that study's levels are settled.", "These further numbers aren't settled. By HSE06's own states, at +1, 0, −1 and −2, (+1/0) lies 0.40 eV above the valence-band top, and (0/−2) lies 0.56 eV below the conduction-band bottom."]}, "run_times": {"this_property": ["Our DFT code, r²SCAN single point (16 atoms, 48 k-points): 19 s on 4 vCPUs (AMD EPYC).", "Our DFT code, HSE06 single point with band energies (16 atoms, 48 k-points, bands at 3 k-points): 3.0 min on 16 vCPUs (AMD EPYC).", "Our DFT code, r²SCAN single point with band energies (16 atoms, 100 k-points, bands at 4 k-points): 12 s on 16 vCPUs (AMD EPYC).", "Our DFT code, r²SCAN DFPT Γ-point phonons, permittivity and Born charges with their ground state (16 atoms, 80 k-points, further k-points of its own for the field's response): 92 s on 16 vCPUs (AMD EPYC).", "pydefect, finite-size charge corrections, 26 runs: 2 to 5 s each on 4 vCPUs, summing to 75 s.", "Its runs, timed or not, include those on the perfect crystal, and the semilocal search for the defect's structures."]}}